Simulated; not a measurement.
{"formula": "In2O3", "space_group": "Ia-3", "property": "point defect", "of": {"defect": "Sb on In's site", "site": ["In", "8a", 0, 0, 0]}, "method": {"name": "r²SCAN supercell at one k-point, searched from several starting structures in PBEsol, corrected for its size, and set against HSE06's band edges, with the energies of the states that are stable or nearly so from a larger supercell of 160 atoms", "program": "VASP 6.6.1, with our DFT code for the band edges and the permittivity, and pydefect 0.10.1 for the correction", "known_error": "This sort of defect wasn't checked systematically, but donors' levels deeper than 0.1 eV were 0.4 eV from measured ones on average, and anion vacancies' 0.6 eV; formation energies were 0.5 eV off for Schottky and Frenkel pairs, nearly all in halides, and a like calculation of neutral oxygen vacancies was 0.8 eV off; those tests had no larger supercell."}, "notes": ["Only the nearest neighbours are listed, so longer bonds may be left out. An element's sites are numbered in the order in which the structure lists them. HSE06 often makes so wide a gap too narrow, by a few tenths of an eV or, in the widest, by over 2 eV, so levels may lie further from one edge or both than is given, and one just inside the true gap may be missed. The edges' error also passes into the formation energies of charged states, and of those with a shallow or localised carrier.", "The remaining notes are on the crystal's structure and ground state.", "The gap of an oxide of Zn, Cd, In or tetravalent Sn in r²SCAN is often half the real one."], "caution": "Some of these results are doubtful; see the notes after them.", "values": {"host_band_gap_eV": 2.6, "stable_charges": [2, 1, 0], "further_charges_may_be_stable": true, "transition_levels": [{"charges": "+2/+1", "above_valence_band_eV": 2.5, "below_conduction_band_eV": 0.1, "kind": "shallow donor"}, {"charges": "+1/0", "above_valence_band_eV": 2.57, "below_conduction_band_eV": 0.03, "kind": "shallow donor"}], "formation_energy_with_fermi_level_at_valence_band_top_eV": {"+2": -5.13, "+1": -2.63, "0": -0.06}, "formation_energy_with_fermi_level_in_mid_gap_eV": -2.53, "growth_for_these_energies": {"favours_the_defect": "most", "chemical_potentials_from_elements_at_0_K_eV": {"Sb": 0.0, "In": -1.11}, "in_equilibrium_with": ["solid Sb₂O₃ from the Materials Project"]}}, "structure": {"cell": {"a": 10.158}, "sites": [["In", "8a", 0, 0, 0], ["In", "24d", 0.2839, 0, 0.25], ["O", "48e", 0.0954, 0.1402, 0.6321]], "relaxed_in": "r²SCAN", "starting_structure": "a measured one from the Crystallography Open Database"}, "ground_state": {"method": "r²SCAN", "program": "our DFT code", "energy_above_hull_meV_per_atom": 0, "magnetic_order": "none"}, "notes_on_the_results": {"notes": ["Charges from +2 to 0 were calculated, in a supercell of 80 atoms whose images lie 10.2 Å apart. There, at one mean-value k-point, away from Γ, VASP relaxed 22 defect structures with PBEsol, and then, with r²SCAN, the best at each charge that the defect held. A relaxation stops, often at its first step in the second functional, once it is predicted to gain under 4 meV more in the first or 8 meV in the second, and that gain is counted. One that runs out of steps may have up to 50 meV left. The size correction (after Kumagai and Oba) uses a static permittivity of 10.5. Each of two sites of In had its own search through the charges. The numbers here are for the site In1, on which the defect costs least in r²SCAN, to within 0.05 eV, at a charge of +2.", "Aligned by the mean electrostatic potential, HSE06's valence-band top lies 0.72 eV below r²SCAN's, and its conduction-band bottom 0.21 eV above r²SCAN's, whose gap is 1.66 eV with the supercell's settings. Unless it is said below, a deep level stays put while those edges move, so its depth changes by that edge's shift.", "With r²SCAN, VASP also relaxed the states that are stable or nearly so in a larger supercell, of 160 atoms whose images lie 14.4 Å apart, and corrected them likewise. That changed their energies by −0.03 eV at +2. The results include those changes, while the structures and any other state's energy are the first cell's. Counting from the valence-band top, the first cell alone gave (+2/+1) shallow, about 0.1 eV from the conduction-band bottom by a hydrogen-like model; (+1/0) shallow, about 0.026 eV from the conduction-band bottom by a hydrogen-like model.", "The level (+2/+1) is shallow: no deeper state of its electron was found by a search that began in PBEsol, and a hydrogen-like model with a calculated band mass of 0.21 free-electron masses binds it by roughly 0.1 eV. The level (+1/0) is shallow: no deeper state of its electron was found by a search that began in PBEsol, and a hydrogen-like model with a calculated band mass of 0.21 free-electron masses binds it by roughly 0.026 eV.", "At a charge of +2, it has 6 O at 2.01 Å, where In had 6 O at 2.18 Å.", "No run was made at a negative charge, since the search stops where PBEsol shows no level of the defect's own for more electrons, so such a state isn't ruled out.", "The levels on the other site are only for information, and are from r²SCAN's energies in the first supercell, counted from HSE06's valence-band top. On In2 it costs 0.14 eV more in mid-gap, and has (+2/+1) shallow, about 0.1 eV from the conduction-band bottom by a hydrogen-like model; (+1/0) shallow, about 0.026 eV from the conduction-band bottom by a hydrogen-like model.", "O₂ is taken as no richer than at 1000 K and 1 bar, and all else is at 0 K. When neutral it costs about nothing, so it mixes freely with the host.", "The functionals r²SCAN, HSE06 and DD-RSH-CAM agree that this defect can turn positive (a donor level), and that it is stable at a charge of +2, +1 and 0. A level counts here however deep it is, and needn't dope the crystal. Further charges may be stable in each. Of the levels that can be compared, (+2/+1) differs most: r²SCAN, HSE06 and DD-RSH-CAM make it shallow by the same hydrogen-like model, and differ by 1% of the gap. These results aren't independent: each hybrid starts from r²SCAN's structures and spins and tries no other charge, and r²SCAN takes HSE06's band edges.", "Across a series of dopants on In's site in this crystal, r²SCAN and HSE06 mostly agree on the trend of the levels that both give as values. Among 13 dopants, 40 pairs of those levels have the same charges and lie at least 5% of the gap apart in some functional, and both put 38 of these pairs in the same order. That leaves out any level that one of them doesn't settle, on which they may agree less. On whether a dopant can turn positive, negative, both or neither anywhere in the gap, they agree for 12 of the 14 whose stable charges both give. DD-RSH-CAM has too few of those levels to be compared."]}, "run_times": {"this_property": ["Our DFT code, r²SCAN single point (40 atoms, 3×3×3 k-mesh): 7 s on 4 vCPUs (AMD EPYC).", "Our DFT code, HSE06 single point with band energies (40 atoms, 3×3×3 k-mesh, bands at 4 k-points): 1.7 min on 32 vCPUs (AMD EPYC).", "Our DFT code, r²SCAN single point with band energies (40 atoms, 32 k-points, bands at 4 k-points): 18 s on 4 vCPUs (AMD EPYC).", "Our DFT code, r²SCAN DFPT Γ-point phonons, permittivity and Born charges with their ground state (40 atoms, 3×3×3 k-mesh, further k-points of its own for the field's response): 2.6 min on 16 vCPUs (AMD EPYC).", "pydefect, finite-size charge corrections, 19 runs: 2 to 3 s each on 4 vCPUs (Intel Xeon), summing to 48 s.", "Its runs, timed or not, include those on the perfect crystal, and any on an element, but not those behind its hull of competing phases."]}}